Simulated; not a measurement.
{"formula": "K2H2P2O6·H2O", "space_group": "P2_1/c", "property": "band gap", "method": {"name": "HSE06, without phonons or spin–orbit coupling, but for the values that name the coupling", "program": "dft"}, "structure": {"cell": {"a": 10.052, "b": 7.667, "c": 14.04, "beta": 133.16}, "sites": [["K", "4e", 0.0016, 0.0074, 0.2263], ["K", "4e", 0.4661, 0.7236, 0.3933], ["H", "4e", 0.0893, 0.6919, 0.1152], ["H", "4e", 0.1164, 0.2201, 0.483], ["H", "4e", 0.2898, 0.5082, 0.6422], ["H", "4e", 0.3004, 0.0404, 0.6525], ["P", "4e", 0.3291, 0.7426, 0.5721], ["P", "4e", 0.3731, 0.2473, 0.2911], ["O", "4e", 0.011, 0.215, 0.3898], ["O", "4e", 0.2461, 0.7083, 0.9377], ["O", "4e", 0.2782, 0.6528, 0.1356], ["O", "4e", 0.2823, 0.9572, 0.069], ["O", "4e", 0.3112, 0.1406, 0.8424], ["O", "4e", 0.3126, 0.1735, 0.6608], ["O", "4e", 0.3155, 0.0575, 0.2617]], "relaxed_in": "r²SCAN", "starting_structure": "a measured one from the Crystallography Open Database"}, "values": {"band_gap_eV": 6.68, "gap_type": "direct", "valence_top_at": "Γ", "conduction_bottom_at": "Γ", "least_direct_gap_eV": 6.68, "band_gap_with_spin_orbit_eV": 6.68}, "ground_state": {"method": "r²SCAN", "program": "dft", "energy_above_hull_meV_per_atom": 52, "band_gap_eV": 5.74, "magnetic_order": "none"}, "notes_on_the_results": {"notes": ["Spin–orbit coupling doesn't change the gap in r²SCAN on this structure, and so is taken not to change HSE06's."], "on_the_method": {"known_error": "In our tests on 19 crystals other than halides to which it gave over 6 eV, HSE06 missed the measured gap, mostly an edge of absorption, by 0.65 eV on average, and was usually too narrow."}}, "run_times": {"this_property": ["HSE06 single point with band energies (60 atoms, 8 k-points, bands at 4 k-points): 35 s on 32 vCPUs (AMD EPYC).", "r²SCAN+SOC single point with band energies (60 atoms, 18 k-points, with a search for the band edges over many further k-points): 46 s on 16 vCPUs (AMD EPYC).", "Together these used 31 vCPU-minutes.", "Of these, the runs added for a study of the band edges with spin–orbit coupling (methods run: r²SCAN+SOC) used 12 vCPU-minutes.", "A calculation may also rest on runs that weren't added for it."]}}